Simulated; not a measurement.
{"formula": "CuU3O10", "space_group": "P-1", "property": "orbital make-up of the electronic states", "method": {"name": "r²SCAN+U (U = 3 eV on Cu), with Löwdin's projections of the states", "program": "our DFT code", "known_error": "In our tests on eleven compounds of Cr to Ni, VASP's U, which acts on other orbitals than our DFT code's, gave the d states 1 to 9 points more of the valence edge, in one made the lowest empty state another band's, and moved the d states' centre up by up to 0.4 eV and the anion's p down by up to 0.6 in the five where those were compared, while another choice of orbitals often changes a share by 10 to 60% of itself."}, "notes": ["Our DFT code projects the states on free atoms' orbitals, made orthogonal by Löwdin's method, and our own script averages over energy, so counts and shares are approximate.", "A shell's centre is the mean energy of the middle 80% of its filled states, over all its element's atoms, and its marks are the means around their 10% and 90% points. Its count includes its share of the bonds, so a formally empty shell has one too.", "What a shell has below the lowest energy that is counted, as in the 2s bands of N, O and F, is left out, so its count can be short.", "Energies are from the valence-band top, and states are counted down to −12 eV. A shell may have gaps between its marks, so its centre is a mean and needn't be a level. Weight in a distant band can pull a mark far out, and the centre too.", "The U lowers the filled states of the shell that it acts on and raises the empty ones, so these figures depend on its size.", "In reality the 5f states of U are much changed by spin–orbit coupling and by correlation, which are left out, so their figures are only a rough guide.", "The shares of the highest filled and the lowest empty state are means over any states that are degenerate with them. Those within 0.3 eV can differ, since a flatter band nearby can outweigh that state.", "The rest of the states lies in shells that aren't named, such as most elements' outer s, or in no orbital, as between the atoms. Most metals' empty p shells aren't projected on, so their neighbours' counts and shares take in part of that weight.", "The d shell of U is wide enough to take in part of the neighbours' states, so its weight in the filled states can be too high.", "The remaining notes are on the crystal's structure and ground state.", "In our tests on ten oxides and oxychlorides of divalent Cu, the gap in r²SCAN with a U missed measured ones by 0.4 eV on average, and was from 1.0 too narrow to 0.4 too wide.", "With spin–orbit coupling a gap in r²SCAN+U is usually too narrow, so it needn't be nearer the real one than the gap without.", "r²SCAN+U can choose the wrong magnetic order, or give one to a crystal that really has none."], "caution": "The crystal's structure or ground state is in some doubt; see the notes after the results.", "structure": {"cell": {"a": 5.609, "b": 5.625, "c": 7.596, "alpha": 70.97, "beta": 70, "gamma": 70.7}, "sites": [["Cu", "1a", 0, 0, 0], ["U", "1b", 0, 0, 0.5], ["U", "2i", 0.4553, 0.5437, 0.7699], ["O", "2i", 0.0832, 0.9265, 0.7479], ["O", "2i", 0.2392, 0.3293, 0.8616], ["O", "2i", 0.2911, 0.6875, 0.4681], ["O", "2i", 0.3136, 0.2356, 0.352], ["O", "2i", 0.3073, 0.7011, 0.0356]], "relaxed_in": "r²SCAN+U (U = 3 eV on Cu)", "starting_structure": "a calculated one from the Materials Project"}, "values": {"filled_shells": {"Cu 3d": {"electrons_per_atom": 9.1, "centre_eV": -3.31, "lower_mark_eV": -5.2, "upper_mark_eV": -1.3}, "U 6d": {"electrons_per_atom": 1.6, "centre_eV": -3.68, "lower_mark_eV": -5.0, "upper_mark_eV": -2.1}, "U 5f": {"electrons_per_atom": 2.5, "centre_eV": -2.3, "lower_mark_eV": -3.8, "upper_mark_eV": -0.8}, "O 2p": {"electrons_per_atom": 4.5, "centre_eV": -2.76, "lower_mark_eV": -4.6, "upper_mark_eV": -1.0}}, "shares_within_0.3_eV_of_the_valence_band_top_percent": {"O 2p": 69, "U 5f": 16, "Cu 3d": 8, "U 6d": 1, "the rest": 7}, "shares_within_0.3_eV_of_the_conduction_band_bottom_percent": {"U 5f": 87, "Cu 3d": 9, "O 2p": 2, "the rest": 1}, "shares_of_the_highest_filled_state_percent": {"O 2p": 68, "U 5f": 14, "Cu 3d": 10, "U 6d": 1, "the rest": 7}, "shares_of_the_lowest_empty_state_percent": {"U 5f": 99}}, "ground_state": {"method": "r²SCAN+U", "program": "our DFT code", "energy_above_hull_meV_per_atom": 0, "magnetic_order": "antiferromagnetic"}, "notes_on_the_results": {"notes": ["The remaining notes are on the crystal's structure and ground state.", "The electrons with a U may settle in several states, and this is the lowest that a search found in this cell."]}, "run_times": {"this_property": ["Our DFT code, r²SCAN+U single point with density of states (28 atoms, 60 k-points, 528-point k-mesh for the density of states, spin-polarised): 4.7 min on 16 vCPUs (AMD EPYC)."]}}